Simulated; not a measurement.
{"formula": "Pu2H3Se", "space_group": "P6_3/mmc", "property": "magnetic ground state among collinear orders", "method": {"name": "r²SCAN", "program": "dft", "known_error": "On compounds of Ce, Yb and the actinides in our tests, it told rightly whether a magnet has a net moment or is an antiferromagnet in 29 of 41, and gave moments to 30 of 43 that have no magnetic order."}, "notes": ["The moments are spins alone, and a site's is that within a sphere whose radius is about 0.4 of its atom's shortest bond.", "The values with spin–orbit coupling rest on a further run, with no atom moved and the spins started along c. All the others leave it out. A small change in an actinide's spin doesn't show that the coupling matters little.", "The polarisation is averaged over about 0.1 eV.", "A partly filled 5f shell has several states in r²SCAN, and a calculation can end in one that is up to 0.1 eV per atom above the lowest, with another gap and another ranking of the magnetic orders. In our tests, r²SCAN's volumes for metals with moments on plutonium ran from 6% too small to 10% too large.", "The moments on plutonium are the spins alone, without the orbital moment, which opposes the spin and is usually as large or larger. The real moments on plutonium, and their order, may be quite different, and in many such metals they vanish. With five 5f electrons plutonium's real moment is about 1 μB at most, and with six it is zero, so a larger spin here doesn't mean a larger real moment.", "r²SCAN can give a metal moments that are too large, or that the real one lacks, and can choose the wrong order."], "caution": "Some of these results are doubtful; see the notes after them.", "structure": {"cell": {"a": 3.951, "c": 13.315}, "sites": [["Pu", "4f", "1/3", "2/3", 0.1008], ["H", "2a", 0, 0, 0], ["H", "4f", "1/3", "2/3", 0.5743], ["Se", "2b", 0, 0, 0.25]], "relaxed_in": "r²SCAN", "starting_structure": "a calculated one from the Alexandria database"}, "values": {"magnetic_order": "ferromagnetic", "kind_of_order_is_decided_in_this_method": true, "net_moment_μB_per_formula_unit": 11.0, "magnetisation_T": 1.42, "site_moments_μB": {"Pu": 4.54, "Se": -0.07}, "spin_polarisation_at_fermi_level_percent": 100, "whole_band_gap_of_the_insulating_spin_eV": 3.45, "with_spin_orbit": {"sizes_of_spin_moments_μB": {"Pu": 4.35}, "net_spin_moment_μB_per_formula_unit": 10.68}, "without_it_on_the_same_k_points": {"sizes_of_spin_moments_μB": {"Pu": 4.54}, "net_spin_moment_μB_per_formula_unit": 11.0}, "list_of_orders": [{"order": "parallel spins", "energy_meV_per_magnetic_atom": 0}, {"order": "spins opposed in none of the Pu–Pu pairs at 3.52 Å, all at 3.97 Å, none at 5.29 Å and all at 5.60 Å", "energy_meV_per_magnetic_atom": 6.1}, {"order": "spins opposed in 1/3 of the Pu–Pu pairs at 3.52 Å, none at 3.97 Å, 2/3 at 5.29 Å and 2/3 at 5.60 Å", "energy_meV_per_magnetic_atom": 46}, {"order": "spins opposed in all of the Pu–Pu pairs at 3.52 Å, none at 3.97 Å, all at 5.29 Å and none at 5.60 Å", "energy_meV_per_magnetic_atom": 55}]}, "ground_state": {"method": "r²SCAN", "program": "dft", "energy_above_hull_meV_per_atom": 0}, "notes_on_the_results": {"notes": ["By their coarse meshes of k-points, the list's energies can be several meV off.", "This is the lowest state found from ten collinear starts. The list's distances and energies, per Pu, are from rougher runs with fewer k-points, on the structure relaxed from parallel spins. With the two compared states relaxed and with the full k-points, the best other state lies 6.2 meV per Pu higher. The list leaves out further states, from +75 up.", "It is a half-metal, with its gap in the minority spin. DFT can miss strong correlation in the 5f bands of plutonium, so the real states at the Fermi level may be quite different."]}}